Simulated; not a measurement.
{"material": "amorphous SiO₂/largely crystalline HfO₂ with an oxide layer of 50% B and 50% Lu", "family": "dipole layers between amorphous silica and largely crystalline hafnia", "design": {"dopant": "B", "codopant": "Lu", "share": 50}, "added_cations_1e14_per_cm2": {"B": 3.63, "Lu": 3.63}, "method": "Learned potentials made this structure. NEP89 quenched the two films, and PET-MAD relaxed them, and then, with every mass set to 25 u, melted the middle of the stack at 5000 K, held it at 3200 K for 4.5 ps, cooled it to 1400 K in 9 ps and then to 100 K, and relaxed it. r²SCAN at 500 eV (PAW, Γ point, dipole correction) then relaxed it for up to 12 steps, towards 0.12 eV/Å. Atoms tagged 0 stayed where the potentials put them, and those tagged 2 moved as one body. The undoped stacks' and crystalline oxides' values were calculated beforehand in the DFT code, with the same PAW files. A threshold shift is the vacuum step of a blank, which is the same stack with a layer of HfO₂, less this stack's.", "check_against_measurements": "This method missed its check: for six elements, differences between mean shifts were 0.32 V off, where 0.25 was allowed and predicting no change gives 0.44. That supports a large change's direction, and not its size. The other quantities are unchecked. No measured shift was compared for B. No measured shift was compared for Lu.", "limits": "There is no silicon channel, gate metal or fixed charge, and the layer was put at the interface by hand. The potentials have no explicit long-range electrostatics. PET-MAD's energies favour large dipoles more than r²SCAN's do, so it probably exaggerates differences between layers. The slab's free faces can set its gap. The melt's height is fixed by an assumed volume for each oxide, which the added thickness mostly repeats.", "note": "This is one small glass. Its step scatters from glass to glass by 0.6 to 1.2 V, depending on the layer, so only the mean of many is a prediction. A state's shares are as the DFT code divides it among the atoms, and another division would give other shares.", "zero_of_the_shifts": "The blank only adds HfO₂ to HfO₂, which should shift nothing, yet its vacuum step lies 0.26 ± 0.05 V from that of the stack with no layer, for an unknown cause. So the zero of these shifts is unsure by about that much, and those from the blank were mostly more negative than the measured ones. This layer's mean shift is negative from the blank and positive from the stack with no layer, so the calculation doesn't show which way it moves a threshold.", "threshold_shift_of_all_cells_V": {"mean": -0.141, "standard_error": 0.079, "cells": 125, "mean_from_the_stack_with_no_layer": 0.133}, "r2SCAN": {"vacuum_step_hafnia_less_silica_eV": -2.253, "slab_gap_eV": 3.103, "highest_filled_state_shares": {"O": 0.92, "Si": 0.02, "Hf": 0.0, "Lu": 0.05, "B": 0.0}, "lowest_empty_state_shares": {"O": 0.38, "Si": 0.0, "Hf": 0.61, "Lu": 0.0, "B": 0.0}, "threshold_shift_V": 0.753, "largest_force_left_eV_per_angstrom": 0.07, "dopants": {"B": {"effective_coordination_number": 2.95, "oxygen_bond_angstrom": 1.371, "share_of_its_oxygens_on_Si": 0.17, "share_of_its_oxygens_on_Hf": 0.75}, "Lu": {"effective_coordination_number": 4.9, "oxygen_bond_angstrom": 2.181, "share_of_its_oxygens_on_Si": 0.55, "share_of_its_oxygens_on_Hf": 0.55}}, "Si_O_Si_bridges": 40, "oxygens_on_one_Si": 16, "O_O_bonds": 0}, "structure_from_the_learned_potentials": {"cell_angstrom": [10.5, 10.5, 29.0], "elements": "O Si O O O O Si O O O Si O O O Si O O Si O Si O Si O O O Si O Si Si O Si Si O O O O Si O O O O O Si O O O O O Si Si Si Si O O O O O O O O Si O O Si Si Si O O Si O Si O O Hf O Hf Hf Hf Hf O Hf O Hf Hf O O Hf O Hf O Hf O Hf O O Hf O O O Hf O Hf O O O O O O O O O O Hf O O O O O O O O O O O Hf Hf Hf O Hf O O Hf O O O O Hf O Hf O Hf O O O O Lu O Lu O Lu O B Lu O B O B O O O B O O O", "tags": "01010000100110100100010101110100001000111101111011010101101111101001001111221122122112121211222211111221222112212122211112221221111212111222212111111111111111111111", "positions_angstrom": [[2.121, 7.28, 5.296], [6.718, 9.256, 9.86], [10.264, 1.556, 8.031], [8.287, 3.284, 14.536], [2.691, 8.242, 7.785], [8.355, 8.876, 6.851], [4.831, 10.38, 6.18], [0.05, 10.174, 6.07], [3.458, 3.154, 12.337], [6.27, 8.581, 8.418], [0.687, 0.964, 6.807], [3.05, 8.621, 10.93], [1.2, 2.55, 10.121], [10.127, 7.461, 5.667], [2.458, 7.154, 10.976], [0.096, 8.623, 8.083], [5.405, 4.219, 6.446], [5.019, 5.608, 10.252], [1.073, 3.748, 7.636], [0.381, 2.865, 8.79], [3.674, 9.359, 5.601], [8.808, 4.019, 10.447], [3.021, 3.514, 5.773], [8.073, 6.802, 12.84], [0.8, 4.905, 5.312], [4.977, 3.044, 11.972], [5.363, 4.214, 10.931], [2.324, 10.481, 13.514], [0.868, 6.426, 5.88], [0.209, 7.126, 14.519], [1.425, 3.586, 6.06], [3.498, 0.993, 8.402], [4.831, 1.484, 5.706], [4.603, 10.494, 7.772], [6.09, 10.018, 17.984], [6.742, 6.724, 6.689], [9.913, 8.779, 6.621], [4.023, 2.496, 8.004], [3.364, 0.566, 9.94], [7.673, 2.888, 10.231], [6.006, 3.126, 13.284], [5.917, 6.686, 11.071], [6.857, 8.356, 6.932], [3.482, 6.025, 10.468], [5.335, 2.408, 18.513], [9.658, 3.763, 11.818], [7.809, 8.262, 10.575], [1.055, 6.288, 7.498], [4.206, 2.579, 17.293], [7.515, 6.833, 11.289], [1.317, 7.613, 8.388], [7.142, 1.526, 10.892], [0.813, 2.128, 5.658], [9.695, 3.938, 9.143], [2.126, 0.716, 7.55], [3.613, 0.044, 12.5], [1.921, 6.702, 12.416], [6.137, 9.443, 5.936], [5.552, 1.694, 11.205], [1.235, 7.19, 9.93], [3.899, 9.98, 11.023], [8.212, 5.534, 10.605], [4.237, 3.973, 16.582], [5.452, 5.758, 7.059], [7.289, 2.236, 13.706], [3.242, 7.932, 6.268], [4.287, 6.706, 6.452], [5.408, 9.472, 10.775], [4.372, 2.923, 6.461], [5.309, 5.519, 8.666], [1.456, 6.26, 13.871], [1.673, 7.688, 16.706], [6.856, 4.353, 17.399], [9.294, 1.414, 19.685], [2.503, 3.332, 21.683], [4.254, 4.746, 22.169], [7.324, 7.506, 14.875], [8.521, 3.983, 16.564], [4.253, 9.994, 22.182], [6.008, 5.858, 21.888], [7.813, 8.881, 18.003], [9.502, 3.329, 21.687], [0.753, 4.744, 22.169], [1.952, 8.287, 18.826], [0.17, 7.376, 18.603], [2.503, 0.606, 21.886], [9.429, 6.098, 19.661], [4.252, 8.62, 23.654], [2.372, 0.751, 19.482], [7.749, 3.371, 23.641], [6.102, 0.767, 19.551], [9.977, 0.669, 15.767], [9.504, 2.078, 23.271], [2.503, 8.58, 21.699], [4.25, 3.374, 23.64], [0.754, 9.992, 22.182], [1.21, 9.345, 13.238], [5.997, 9.363, 15.1], [1.053, 9.808, 19.929], [10.246, 6.844, 16.588], [6.845, 7.508, 16.834], [7.755, 4.744, 22.172], [0.753, 6.178, 23.7], [2.797, 5.663, 18.507], [4.254, 0.935, 23.699], [6.0, 3.334, 21.685], [6.001, 8.582, 21.699], [0.782, 2.038, 19.739], [7.842, 4.908, 20.068], [0.754, 0.934, 23.701], [0.756, 3.373, 23.639], [8.136, 7.542, 19.308], [2.504, 7.325, 23.278], [4.197, 4.229, 20.143], [7.759, 6.178, 23.702], [9.503, 0.601, 21.891], [6.006, 0.607, 21.888], [3.991, 7.686, 16.453], [3.018, 10.018, 14.949], [2.688, 6.406, 14.948], [2.776, 9.941, 17.948], [9.505, 5.856, 21.884], [9.502, 8.578, 21.697], [4.253, 6.18, 23.698], [6.122, 4.152, 19.368], [7.752, 9.992, 22.184], [6.004, 2.082, 23.269], [0.644, 4.928, 20.095], [2.304, 3.984, 19.536], [5.961, 6.273, 14.564], [9.645, 5.208, 17.746], [2.504, 2.083, 23.268], [4.228, 0.302, 20.121], [2.502, 5.859, 21.884], [4.415, 1.282, 16.419], [8.001, 9.441, 13.988], [4.329, 9.839, 16.346], [7.754, 0.933, 23.704], [9.505, 7.325, 23.278], [0.754, 8.62, 23.654], [6.005, 7.327, 23.28], [7.853, 10.292, 20.034], [7.749, 8.618, 23.656], [5.22, 5.934, 18.69], [6.943, 1.018, 14.731], [5.266, 5.803, 16.459], [7.882, 1.479, 12.381], [1.416, 2.959, 12.177], [9.383, 2.334, 17.438], [10.112, 9.542, 14.485], [3.685, 7.593, 19.45], [2.78, 7.294, 15.988], [9.216, 5.037, 13.427], [9.272, 0.124, 18.02], [9.576, 1.014, 16.966], [9.158, 8.442, 16.332], [6.972, 10.164, 14.558], [7.547, 2.315, 19.611], [0.841, 4.76, 13.732], [2.807, 2.446, 18.229], [3.939, 6.37, 18.934], [1.483, 1.358, 13.479], [8.721, 5.776, 15.466], [7.405, 0.251, 9.922]]}, "structure_after_r2SCAN": {"cell_angstrom": [10.5, 10.5, 29.0], "elements": "O Si O O O O Si O O O Si O O O Si O O Si O Si O Si O O O Si O Si Si O Si Si O O O O Si O O O O O Si O O O O O Si Si Si Si O O O O O O O O Si O O Si Si Si O O Si O Si O O Hf O Hf Hf Hf Hf O Hf O Hf Hf O O Hf O Hf O Hf O Hf O O Hf O O O Hf O Hf O O O O O O O O O O Hf O O O O O O O O O O O Hf Hf Hf O Hf O O Hf O O O O Hf O Hf O Hf O O O O Lu O Lu O Lu O B Lu O B O B O O O B O O O", "tags": "01010000100110100100010101110100001000111101111011010101101111101001001111221122122112121211222211111221222112212122211112221221111212111222212111111111111111111111", "positions_angstrom": [[2.121, 7.28, 5.296], [6.688, 9.195, 9.867], [10.264, 1.556, 8.031], [8.144, 3.097, 14.413], [2.691, 8.242, 7.785], [8.355, 8.876, 6.851], [4.831, 10.38, 6.18], [0.05, 10.174, 6.07], [3.377, 3.122, 12.278], [6.27, 8.581, 8.418], [0.687, 0.964, 6.807], [3.077, 8.536, 10.769], [1.22, 2.545, 10.096], [10.127, 7.461, 5.667], [2.422, 7.111, 10.948], [0.096, 8.623, 8.083], [5.405, 4.219, 6.446], [4.945, 5.537, 10.229], [1.073, 3.748, 7.636], [0.381, 2.865, 8.79], [3.674, 9.359, 5.601], [8.757, 3.851, 10.442], [3.021, 3.514, 5.773], [7.932, 6.811, 12.85], [0.8, 4.905, 5.312], [4.881, 2.976, 11.887], [5.309, 4.125, 10.847], [2.079, 10.369, 13.396], [0.868, 6.426, 5.88], [0.024, 7.085, 14.413], [1.425, 3.586, 6.06], [3.498, 0.993, 8.402], [4.831, 1.484, 5.706], [4.603, 10.494, 7.772], [5.594, 9.78, 17.777], [6.742, 6.724, 6.689], [9.913, 8.779, 6.621], [4.023, 2.496, 8.004], [3.355, 0.53, 9.93], [7.581, 2.793, 10.154], [5.904, 3.054, 13.195], [5.864, 6.592, 11.056], [6.857, 8.356, 6.932], [3.41, 5.926, 10.49], [4.868, 2.127, 18.244], [9.551, 3.454, 11.795], [7.776, 8.156, 10.54], [1.055, 6.288, 7.498], [3.698, 2.336, 17.07], [7.442, 6.765, 11.291], [1.317, 7.613, 8.388], [7.044, 1.435, 10.828], [0.813, 2.128, 5.658], [9.659, 3.912, 9.152], [2.126, 0.716, 7.55], [3.451, -0.11, 12.474], [1.914, 6.813, 12.444], [6.137, 9.443, 5.936], [5.455, 1.617, 11.136], [1.188, 7.14, 9.92], [3.864, 9.913, 10.993], [8.218, 5.375, 10.856], [3.728, 3.786, 16.468], [5.452, 5.758, 7.059], [7.117, 2.077, 13.622], [3.242, 7.932, 6.268], [4.287, 6.706, 6.452], [5.407, 9.427, 10.828], [4.372, 2.923, 6.461], [5.309, 5.519, 8.666], [1.268, 6.215, 13.763], [1.324, 7.447, 16.652], [6.435, 4.11, 17.116], [8.804, 1.141, 19.483], [2.014, 2.969, 21.447], [3.764, 4.384, 21.933], [6.955, 7.382, 14.724], [8.171, 3.809, 16.381], [3.764, 9.631, 21.947], [5.518, 5.496, 21.653], [7.353, 8.653, 17.825], [9.012, 2.966, 21.451], [0.264, 4.381, 21.933], [1.589, 7.981, 18.752], [-0.231, 7.129, 18.5], [2.013, 0.244, 21.651], [8.97, 5.846, 19.475], [3.762, 8.257, 23.418], [1.866, 0.493, 19.279], [7.26, 3.008, 23.406], [5.602, 0.514, 19.34], [9.627, 0.428, 15.576], [9.014, 1.715, 23.035], [2.013, 8.218, 21.463], [3.76, 3.012, 23.404], [0.265, 9.629, 21.947], [0.822, 9.476, 12.898], [5.633, 9.237, 14.986], [0.589, 9.515, 19.758], [9.886, 6.68, 16.456], [6.443, 7.253, 16.661], [7.266, 4.381, 21.937], [0.263, 5.816, 23.464], [2.351, 5.604, 18.472], [3.764, 0.572, 23.464], [5.511, 2.971, 21.449], [5.511, 8.219, 21.464], [0.254, 1.731, 19.514], [7.372, 4.625, 19.833], [0.264, 0.571, 23.465], [0.266, 3.01, 23.404], [7.701, 7.289, 19.093], [2.014, 6.962, 23.042], [3.754, 3.948, 19.895], [7.269, 5.815, 23.467], [9.014, 0.238, 21.656], [5.516, 0.244, 21.653], [3.656, 7.483, 16.412], [2.595, 9.604, 14.782], [2.406, 6.158, 14.948], [2.328, 9.665, 17.806], [9.015, 5.494, 21.649], [9.012, 8.215, 21.462], [3.764, 5.817, 23.462], [5.678, 3.883, 19.062], [7.262, 9.629, 21.949], [5.514, 1.719, 23.034], [0.172, 4.618, 19.882], [1.875, 3.794, 19.287], [5.63, 6.118, 14.344], [9.265, 5.002, 17.58], [2.015, 1.72, 23.033], [3.736, 0.077, 19.92], [2.013, 5.496, 21.648], [3.845, 1.059, 16.154], [7.637, 9.326, 13.878], [3.913, 9.608, 16.209], [7.264, 0.57, 23.468], [9.015, 6.962, 23.042], [0.264, 8.257, 23.418], [5.516, 6.964, 23.044], [7.351, 10.001, 19.805], [7.259, 8.256, 23.42], [4.806, 5.676, 18.455], [6.618, 0.902, 14.638], [4.862, 5.573, 16.2], [7.742, 1.323, 12.323], [1.325, 2.89, 12.174], [8.955, 2.111, 17.207], [9.799, 9.319, 14.252], [3.444, 7.458, 19.308], [2.445, 7.079, 15.964], [8.986, 4.907, 13.233], [8.763, -0.093, 17.784], [9.152, 0.792, 16.746], [8.751, 8.226, 16.191], [6.62, 10.044, 14.454], [7.063, 2.047, 19.372], [0.635, 4.756, 13.477], [2.322, 2.208, 18.043], [3.598, 6.225, 18.79], [1.502, 1.355, 13.548], [8.476, 5.594, 15.279], [7.38, 0.175, 9.874]]}, "run_times": ["melt and quench of 2 cells with the learned potential PET-MAD, 64 runs (164 atoms): 3,859 to 5,714 s each on 4 vCPUs (AMD EPYC, Intel Xeon).", "r²SCAN relaxation, 127 runs (164 atoms): 118 to 786 s each on 16 vCPUs (AMD EPYC, Intel Xeon).", "HSE06 single point, 4 runs (164 atoms): 453 to 815 s each on 16 vCPUs (AMD EPYC, Intel Xeon)."]}